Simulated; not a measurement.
{"material": "amorphous SiO₂/largely crystalline HfO₂ with an oxide layer of 50% Ba and 50% Ta", "family": "dipole layers between amorphous silica and largely crystalline hafnia", "design": {"dopant": "Ta", "codopant": "Ba", "share": 50}, "added_cations_1e14_per_cm2": {"Ba": 3.63, "Ta": 3.63}, "method": "Learned potentials made this structure. NEP89 quenched the two films, and PET-MAD relaxed them, and then, with every mass set to 25 u, melted the middle of the stack at 5000 K, held it at 3200 K for 4.5 ps, cooled it to 1400 K in 9 ps and then to 100 K, and relaxed it. r²SCAN at 500 eV (PAW, Γ point, dipole correction) then relaxed it for up to 12 steps, towards 0.12 eV/Å. Atoms tagged 0 stayed where the potentials put them, and those tagged 2 moved as one body. The undoped stacks' and crystalline oxides' values were calculated beforehand in the DFT code, with the same PAW files. A threshold shift is the vacuum step of a blank, which is the same stack with a layer of HfO₂, less this stack's.", "check_against_measurements": "This method missed its check: for six elements, differences between mean shifts were 0.32 V off, where 0.25 was allowed and predicting no change gives 0.44. That supports a large change's direction, and not its size. The other quantities are unchecked. No measured shift was compared for Ba.", "limits": "There is no silicon channel, gate metal or fixed charge, and the layer was put at the interface by hand. The potentials have no explicit long-range electrostatics. PET-MAD's energies favour large dipoles more than r²SCAN's do, so it probably exaggerates differences between layers. The slab's free faces can set its gap. The melt's height is fixed by an assumed volume for each oxide, which the added thickness mostly repeats.", "note": "This is one small glass. Its step scatters from glass to glass by 0.6 to 1.2 V, depending on the layer, so only the mean of many is a prediction. A state's shares are as the DFT code divides it among the atoms, and another division would give other shares.", "zero_of_the_shifts": "The blank only adds HfO₂ to HfO₂, which should shift nothing, yet its vacuum step lies 0.26 ± 0.05 V from that of the stack with no layer, for an unknown cause. So the zero of these shifts is unsure by about that much, and those from the blank were mostly more negative than the measured ones.", "threshold_shift_of_all_cells_V": {"mean": -0.731, "standard_error": 0.082, "cells": 128, "mean_from_the_stack_with_no_layer": -0.466}, "r2SCAN": {"vacuum_step_hafnia_less_silica_eV": -0.293, "slab_gap_eV": 4.223, "highest_filled_state_shares": {"Si": 0.0, "O": 0.95, "Hf": 0.04, "Ta": 0.0, "Ba": 0.0}, "lowest_empty_state_shares": {"Si": 0.02, "O": 0.39, "Hf": 0.05, "Ta": 0.49, "Ba": 0.05}, "threshold_shift_V": -1.125, "largest_force_left_eV_per_angstrom": 0.073, "dopants": {"Ba": {"effective_coordination_number": 6.25, "oxygen_bond_angstrom": 2.73, "share_of_its_oxygens_on_Si": 0.38, "share_of_its_oxygens_on_Hf": 0.54}, "Ta": {"effective_coordination_number": 4.71, "oxygen_bond_angstrom": 1.913, "share_of_its_oxygens_on_Si": 0.33, "share_of_its_oxygens_on_Hf": 0.44}}, "Si_O_Si_bridges": 44, "oxygens_on_one_Si": 8, "O_O_bonds": 0}, "structure_from_the_learned_potentials": {"cell_angstrom": [10.5, 10.5, 30.0], "elements": "Si O O Si Si Si Si O O Si Si O Si O O O O O O Si O O Si O O O O Si O Si O Si O O O O O O Si O O O Si O Si O Si Si O Si O Si Si O O Si O O O O O O O Si O Si O O O O O O O O O Hf Hf Hf O O O Hf O Hf O Hf O Hf Hf Hf O O O Hf O O Hf Hf O O Hf Hf O O O Hf O O Hf O O Hf O O O O O Hf Hf O O Hf O O Hf O O Hf Hf O O O O O O O O O O O Hf O O O O O Ta O O O O O Ba Ta Ta Ta O Ba O Ba O O Ba O O O", "tags": "0001100000110101011101100110010111110111010011111000110111100100101010101212122222122221221121121121212111221112112121221122122221112112112111221111111111111111111111", "positions_angstrom": [[0.76, 0.581, 6.052], [4.452, 4.374, 8.218], [8.65, 3.185, 6.941], [1.54, 2.375, 13.527], [8.626, 4.008, 10.438], [4.683, 7.5, 6.752], [5.706, 1.906, 6.145], [0.191, 9.733, 6.759], [2.17, 0.05, 5.4], [8.631, 1.666, 6.352], [5.956, 7.214, 10.693], [4.348, 7.49, 10.525], [9.533, 9.768, 7.902], [9.267, 4.615, 14.458], [4.379, 6.017, 6.139], [9.097, 4.922, 11.689], [1.183, 1.844, 6.978], [1.782, 10.46, 11.006], [6.892, 10.03, 14.184], [7.425, 2.08, 12.185], [5.341, 3.475, 5.88], [5.646, 10.121, 9.527], [5.826, 4.316, 11.043], [3.704, 10.429, 7.655], [3.813, 7.754, 8.108], [4.351, 10.348, 11.89], [7.062, 4.234, 9.954], [9.352, 4.511, 7.545], [2.787, 3.875, 6.241], [10.01, 4.778, 13.062], [4.206, 8.718, 5.761], [8.142, 9.156, 14.771], [10.284, 9.855, 9.344], [7.526, 8.229, 15.914], [8.598, 2.51, 11.124], [6.866, 0.67, 11.605], [7.197, 1.58, 5.602], [6.334, 8.566, 11.556], [3.287, 4.316, 9.337], [5.965, 5.858, 11.579], [8.646, 0.603, 7.595], [4.258, 4.038, 10.629], [1.56, 3.396, 7.189], [2.054, 3.38, 8.734], [3.13, 7.298, 9.477], [0.537, 3.484, 12.83], [10.327, 7.835, 13.036], [3.121, 0.818, 11.291], [1.849, 8.208, 9.762], [7.62, 7.162, 7.9], [9.89, 1.242, 5.359], [4.726, 0.668, 8.685], [5.822, 10.069, 11.149], [2.676, 1.918, 12.402], [8.622, 8.436, 7.897], [0.839, 9.277, 10.422], [6.953, 7.041, 9.416], [3.794, 1.354, 9.881], [2.134, 3.204, 14.8], [9.582, 4.357, 9.141], [0.354, 4.46, 6.91], [0.004, 8.55, 11.598], [4.675, 0.869, 5.425], [4.265, 4.461, 6.594], [7.782, 1.917, 13.746], [3.661, 10.243, 6.03], [2.606, 5.773, 9.519], [8.454, 5.859, 7.316], [0.233, 6.273, 13.045], [5.608, 1.663, 7.762], [6.204, 3.181, 12.124], [6.298, 7.531, 7.013], [10.211, 5.077, 20.896], [6.579, 1.578, 24.639], [4.985, 0.181, 15.783], [5.141, 1.577, 23.113], [3.427, 0.588, 17.124], [10.397, 5.073, 23.109], [6.254, 10.326, 22.826], [9.024, 5.071, 24.577], [3.728, 6.833, 22.634], [10.391, 1.577, 23.11], [10.206, 1.596, 20.966], [5.139, 8.578, 23.119], [3.726, 10.33, 22.63], [7.727, 10.326, 24.211], [8.986, 3.317, 22.626], [3.567, 6.864, 20.431], [7.729, 6.825, 24.211], [7.73, 3.322, 24.209], [0.894, 8.544, 14.068], [2.138, 6.879, 18.875], [3.768, 8.582, 24.591], [1.023, 5.118, 19.18], [4.932, 5.076, 21.02], [8.98, 6.827, 22.626], [3.587, 10.264, 20.465], [8.891, 10.485, 20.51], [1.327, 8.578, 24.638], [7.662, 5.003, 20.819], [2.477, 6.827, 24.215], [8.828, 3.321, 20.495], [6.262, 3.325, 22.818], [0.514, 8.793, 16.963], [2.302, 10.237, 18.695], [3.609, 3.368, 20.5], [1.013, 3.325, 22.818], [6.585, 5.073, 24.639], [0.98, 1.595, 19.202], [2.236, 8.662, 20.645], [5.63, 3.046, 14.91], [2.478, 3.325, 24.212], [9.338, 10.158, 15.269], [9.813, 8.561, 20.803], [1.006, 6.827, 22.825], [4.801, 8.626, 20.894], [1.004, 10.328, 22.824], [8.879, 6.653, 20.48], [2.474, 10.328, 24.215], [9.02, 8.577, 24.581], [4.822, 6.508, 18.944], [6.31, 1.625, 19.396], [3.77, 1.578, 24.587], [3.735, 3.324, 22.63], [6.241, 5.073, 19.296], [6.254, 6.828, 22.827], [1.333, 5.074, 24.638], [10.391, 8.578, 23.111], [5.146, 5.074, 23.114], [10.177, 6.749, 18.905], [7.521, 3.259, 18.936], [7.372, 10.306, 19.287], [8.976, 10.328, 22.624], [2.438, 1.587, 20.58], [4.961, 1.509, 20.985], [6.58, 8.576, 24.641], [3.929, 2.456, 16.865], [3.547, 5.04, 16.42], [1.327, 1.58, 24.64], [7.678, 1.665, 20.907], [0.898, 8.561, 19.068], [5.047, 3.33, 19.132], [3.773, 5.076, 24.583], [9.02, 1.572, 24.584], [2.42, 5.068, 20.668], [1.425, 1.618, 17.055], [5.291, 4.724, 15.764], [0.859, 1.068, 14.229], [10.265, 3.256, 19.014], [10.268, 10.449, 19.028], [2.326, 3.432, 18.755], [5.44, 6.094, 14.621], [9.052, 6.322, 16.506], [6.383, 1.286, 15.133], [0.801, 9.835, 15.424], [2.354, 3.555, 16.684], [8.852, 8.143, 13.647], [9.526, 2.533, 15.948], [4.737, 0.294, 18.697], [6.075, 8.554, 18.032], [2.667, 9.815, 15.722], [6.516, 5.073, 17.096], [4.68, 8.498, 14.205], [0.838, 4.677, 17.067], [7.536, 6.782, 19.054], [7.279, 1.45, 16.658]]}, "structure_after_r2SCAN": {"cell_angstrom": [10.5, 10.5, 30.0], "elements": "Si O O Si Si Si Si O O Si Si O Si O O O O O O Si O O Si O O O O Si O Si O Si O O O O O O Si O O O Si O Si O Si Si O Si O Si Si O O Si O O O O O O O Si O Si O O O O O O O O O Hf Hf Hf O O O Hf O Hf O Hf O Hf Hf Hf O O O Hf O O Hf Hf O O Hf Hf O O O Hf O O Hf O O Hf O O O O O Hf Hf O O Hf O O Hf O O Hf Hf O O O O O O O O O O O Hf O O O O O Ta O O O O O Ba Ta Ta Ta O Ba O Ba O O Ba O O O", "tags": "0001100000110101011101100110010111110111010011111000110111100100101010101212122222122221221121121121212111221112112121221122122221112112112111221111111111111111111111", "positions_angstrom": [[0.76, 0.581, 6.052], [4.452, 4.374, 8.218], [8.65, 3.185, 6.941], [1.634, 2.481, 13.398], [8.622, 3.989, 10.394], [4.683, 7.5, 6.752], [5.706, 1.906, 6.145], [0.191, 9.733, 6.759], [2.17, 0.05, 5.4], [8.631, 1.666, 6.352], [5.974, 7.148, 10.684], [4.369, 7.426, 10.518], [9.533, 9.768, 7.902], [9.494, 4.617, 14.407], [4.379, 6.017, 6.139], [9.042, 4.862, 11.69], [1.183, 1.844, 6.978], [1.848, 10.464, 10.983], [7.129, 10.02, 13.965], [7.554, 1.991, 12.015], [5.341, 3.475, 5.88], [5.633, 10.068, 9.47], [5.857, 4.249, 10.998], [3.704, 10.429, 7.655], [3.813, 7.754, 8.108], [4.427, 10.336, 11.846], [7.068, 4.214, 9.88], [9.352, 4.511, 7.545], [2.787, 3.875, 6.241], [10.107, 4.759, 12.951], [4.206, 8.718, 5.761], [8.34, 9.14, 14.588], [10.324, 9.897, 9.311], [7.649, 8.254, 15.72], [8.669, 2.446, 10.919], [6.98, 0.584, 11.453], [7.197, 1.58, 5.602], [6.354, 8.512, 11.524], [3.291, 4.304, 9.344], [6.006, 5.786, 11.546], [8.646, 0.603, 7.595], [4.271, 4.019, 10.621], [1.56, 3.396, 7.189], [2.054, 3.38, 8.734], [3.146, 7.278, 9.474], [0.623, 3.497, 12.606], [10.511, 7.786, 12.905], [3.195, 0.81, 11.272], [1.89, 8.23, 9.707], [7.62, 7.162, 7.9], [9.89, 1.242, 5.359], [4.726, 0.668, 8.685], [5.871, 10.016, 11.085], [2.784, 1.947, 12.336], [8.622, 8.436, 7.897], [0.897, 9.31, 10.363], [6.97, 7.01, 9.405], [3.836, 1.374, 9.865], [2.275, 3.412, 14.568], [9.582, 4.357, 9.141], [0.354, 4.46, 6.91], [0.048, 8.547, 11.491], [4.675, 0.869, 5.425], [4.265, 4.461, 6.594], [8.064, 1.859, 13.527], [3.661, 10.243, 6.03], [2.601, 5.762, 9.509], [8.454, 5.859, 7.316], [0.384, 6.225, 12.829], [5.608, 1.663, 7.762], [6.283, 3.048, 11.986], [6.298, 7.531, 7.013], [10.645, 5.359, 20.615], [7.045, 1.858, 24.345], [5.284, 0.245, 15.581], [5.607, 1.856, 22.819], [3.75, 0.874, 16.819], [10.863, 5.352, 22.815], [6.719, 10.605, 22.532], [9.49, 5.35, 24.283], [4.194, 7.112, 22.34], [10.857, 1.856, 22.816], [10.652, 1.875, 20.692], [5.605, 8.858, 22.825], [4.192, 10.61, 22.337], [8.192, 10.605, 23.917], [9.452, 3.596, 22.332], [3.996, 7.145, 20.158], [8.195, 7.104, 23.918], [8.196, 3.601, 23.915], [1.134, 8.518, 13.863], [2.552, 7.17, 18.623], [4.234, 8.862, 24.297], [1.462, 5.416, 18.939], [5.384, 5.339, 20.721], [9.445, 7.106, 22.333], [4.04, 10.56, 20.182], [9.319, 10.763, 20.235], [1.793, 8.857, 24.344], [8.094, 5.254, 20.513], [2.942, 7.106, 23.922], [9.262, 3.592, 20.208], [6.728, 3.604, 22.524], [0.886, 8.992, 16.747], [2.698, 10.516, 18.431], [4.068, 3.648, 20.211], [1.479, 3.604, 22.524], [7.051, 5.352, 24.345], [1.424, 1.873, 18.983], [2.679, 8.951, 20.381], [6.042, 3.032, 14.68], [2.944, 3.604, 23.918], [9.543, 10.123, 15.084], [10.267, 8.838, 20.507], [1.472, 7.106, 22.531], [5.257, 8.906, 20.578], [1.47, 10.607, 22.531], [9.295, 6.921, 20.195], [2.94, 10.607, 23.921], [9.486, 8.856, 24.288], [5.225, 6.752, 18.652], [6.76, 1.877, 19.053], [4.235, 1.857, 24.294], [4.201, 3.603, 22.336], [6.658, 5.338, 19.0], [6.72, 7.107, 22.534], [1.799, 5.354, 24.344], [10.856, 8.857, 22.817], [5.612, 5.354, 22.82], [10.592, 7.018, 18.647], [8.013, 3.496, 18.582], [7.779, 10.53, 19.064], [9.442, 10.607, 22.33], [2.897, 1.869, 20.327], [5.422, 1.78, 20.682], [7.046, 8.855, 24.347], [4.292, 2.745, 16.478], [3.871, 5.277, 16.145], [1.793, 1.86, 24.346], [8.116, 1.95, 20.589], [1.302, 8.836, 18.842], [5.492, 3.584, 18.821], [4.239, 5.355, 24.289], [9.486, 1.851, 24.29], [2.867, 5.352, 20.413], [1.811, 1.956, 16.866], [5.604, 4.69, 15.576], [0.936, 1.211, 14.138], [10.701, 3.524, 18.744], [10.666, 10.759, 18.732], [2.756, 3.731, 18.495], [5.796, 5.972, 14.353], [9.33, 6.463, 16.328], [6.734, 1.297, 14.963], [1.03, 9.909, 15.139], [2.637, 3.835, 16.417], [9.057, 8.038, 13.571], [9.749, 2.725, 16.128], [5.113, 0.626, 18.389], [6.42, 8.849, 17.847], [2.878, 10.163, 15.394], [6.866, 5.178, 16.833], [4.965, 8.413, 14.204], [1.191, 4.996, 16.835], [7.95, 7.027, 18.75], [7.521, 1.488, 16.573]]}, "run_times": ["melt and quench of 2 cells with the learned potential PET-MAD, 64 runs (166 atoms): 1,967 to 9,373 s each on 4 vCPUs (AMD EPYC, Intel Xeon).", "r²SCAN relaxation, 128 runs (166 atoms): 128 to 1,095 s each on 16 vCPUs (AMD EPYC, Intel Xeon).", "HSE06 single point, 4 runs (166 atoms): 546 to 1,048 s each on 16 vCPUs (AMD EPYC, Intel Xeon)."]}